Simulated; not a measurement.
{"formula": "(C4N4S4Cl2)(PF6)", "space_group": "C2/c", "property": "electric field gradients and quadrupole couplings", "method": {"name": "r²SCAN+rVV10", "program": "dft", "known_error": "In our tests on 74 crystals, none a known magnet or with a U, 83 quadrupole couplings lay typically 10% from the measured ones, but small ones can be far off, and in four salts with nearly degenerate d orbitals Fe's Mössbauer splittings were mostly 1.6 to 3 times too large."}, "notes": ["The gradients are for atoms at rest. Vzz is the tensor's principal value of largest size. A coupling is the size of eQVzz/h, for the isotope's tabulated quadrupole moment Q (Stone, IAEA, INDC(NDS)-0833, 2021). A site's number counts its element's sites in the structure's order.", "The gradients are those of the magnetic state, whose order, uneven filling of the orbitals or slight distortion can give a site a gradient or an asymmetry that the structure's symmetry forbids. Where it makes a site's atoms differ, the largest is given. An NQR line leaves out the hyperfine field of that order, which would split it.", "The remaining notes are on the crystal's structure and ground state.", "r²SCAN+rVV10 can choose the wrong magnetic order, or give one to a crystal that really has none."], "caution": "The crystal's structure or ground state is in some doubt; see the notes after the results.", "values": {"sites": {"C1": {"Vzz_1e21_V_per_m2": -1.63, "asymmetry": 0.51}, "C2": {"Vzz_1e21_V_per_m2": -2.01, "asymmetry": 0.06}, "P": {"Vzz_1e21_V_per_m2": 0.76, "asymmetry": 0.01}, "N1": {"Vzz_1e21_V_per_m2": -8.16, "asymmetry": 0.2, "isotope": "14N", "quadrupole_coupling_size_MHz": 4.03, "highest_NQR_line_MHz": 3.23}, "N2": {"Vzz_1e21_V_per_m2": -8.53, "asymmetry": 0.26, "isotope": "14N", "quadrupole_coupling_size_MHz": 4.22, "highest_NQR_line_MHz": 3.43}, "S1": {"Vzz_1e21_V_per_m2": 15.6, "asymmetry": 0.72, "isotope": "33S", "quadrupole_coupling_size_MHz": 26.3, "highest_NQR_line_MHz": 14.2}, "S2": {"Vzz_1e21_V_per_m2": 22.2, "asymmetry": 0.72, "isotope": "33S", "quadrupole_coupling_size_MHz": 37.3, "highest_NQR_line_MHz": 20.2}, "Cl": {"Vzz_1e21_V_per_m2": 37.7, "asymmetry": 0.18, "Vzz_axis": "towards a neighbouring C", "isotope": "35Cl", "quadrupole_coupling_size_MHz": 74.4, "highest_NQR_line_MHz": 37.4}, "F1": {"Vzz_1e21_V_per_m2": 19.0, "asymmetry": 0.04}, "F2": {"Vzz_1e21_V_per_m2": 19.1, "asymmetry": 0.04}, "F3": {"Vzz_1e21_V_per_m2": 18.9, "asymmetry": 0.04}}}, "structure": {"cell": {"a": 11.258, "b": 12.603, "c": 10.414, "beta": 112.68}, "sites": [["C", "8f", 0.1537, 0.1022, 0.2589], ["C", "8f", 0.218, 0.14, 0.3983], ["P", "4e", 0, 0.6722, 0.25], ["N", "8f", 0.1471, 0.0005, 0.2347], ["N", "8f", 0.2209, 0.2416, 0.4327], ["S", "8f", 0.2123, 0.4592, 0.4823], ["S", "8f", 0.22, 0.0744, 0.8672], ["Cl", "8f", 0.0848, 0.1875, 0.124], ["F", "8f", 0.0581, 0.2376, 0.6807], ["F", "8f", 0.0577, 0.4187, 0.6812], ["F", "8f", 0.1331, 0.3272, 0.8875]], "relaxed_in": "r²SCAN+rVV10", "starting_structure": "a measured one from the Crystallography Open Database"}, "ground_state": {"method": "r²SCAN+rVV10", "program": "dft", "energy_above_hull_meV_per_atom": 178, "magnetic_order": "ferromagnetic", "kind_of_order_is_decided_in_this_method": false}, "notes_on_the_results": {"notes": ["By Löwdin's projections, Cl's p orbital along the axis of Vzz holds 1.22 electrons, and the two across it 1.91 each on average. These counts move charge from anions to cations, so they compare only between sites with like neighbours, and to about 0.03 electron. In our tests such counts followed large changes of a gradient, but not always those of about 10%.", "The remaining notes are on the crystal's structure and ground state.", "Its volume ends 6% smaller than in the measured structure from which it began. The calculation leaves out thermal and zero-point expansion.", "The magnetic order is undecided, since a rougher run with opposed spins, which are slight within the atomic spheres, ended near or below parallel spins and wasn't followed up.", "In r²SCAN+rVV10, a gap as narrow as this crystal's is often half the real one, or less."]}, "run_times": {"this_property": ["r²SCAN+rVV10 single point with electric field gradients (42 atoms, 63 k-points, spin-polarised): 1.9 min on 16 vCPUs (Intel Xeon).", "r²SCAN+rVV10 single point (42 atoms, 63 k-points, spin-polarised): 1.9 min on 16 vCPUs (Intel Xeon).", "Together these used 61 vCPU-minutes."]}}